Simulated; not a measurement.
{"formula": "Zr2CuIn", "space_group": "P4/mmm", "property": "Bader charges", "method": {"name": "r²SCAN, with Bader's analysis of the density", "program": "our DFT code", "known_error": "In our tests on over 100 crystals, our DFT code's and VASP's mean charges of an element differed by 0.01 e in the median, and by about 0.3 e at most, in perchlorates, where our DFT code's match a calculation with all the electrons."}, "notes": ["A Bader charge is not an oxidation state: in a salt it's usually smaller, and in an alloy it also counts how the atoms share the space.", "Our own script averages the atoms' charges, and gives any maximum of the density on a bond between two like atoms of a non-metal or metalloid to those atoms.", "Electrons between the atoms, as in an electride, count as an atom's unless the density has a maximum there."], "structure": {"cell": {"a": 3.123, "c": 7.991}, "sites": [["Zr", "2g", 0, 0, 0.2225], ["Cu", "1c", 0.5, 0.5, 0], ["In", "1d", 0.5, 0.5, 0.5]], "relaxed_in": "r²SCAN", "starting_structure": "a calculated one from the Alexandria database"}, "values": {"mean_charges_e": {"Zr": 1.03, "Cu": -1.19, "In": -0.87}, "mean_basin_volumes_Å3": {"Zr": 17.0, "Cu": 18.9, "In": 25.0}}, "ground_state": {"method": "r²SCAN", "program": "our DFT code", "energy_above_hull_meV_per_atom": 86, "magnetic_order": "none"}, "run_times": {"this_property": ["Our DFT code, r²SCAN single point with Bader charges (4 atoms, 2,700 k-points): 38 s on 4 vCPUs (Intel Xeon)."]}}